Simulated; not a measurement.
{"material": "amorphous Y₂O₃", "defect": "interstitial Cl", "method": "These results are calculated by density functional theory, in the hybrid HSE06 unless a key names another functional. The film is modelled by 6 periodic cells, with no surface, which were chosen from 12 for a low energy and a wide gap. First the learned potential PET-MAD-S 1.6 quenched them from the melt at about 600 K/ps, with springs to keep hot anions from pairing. r²SCAN then aged each by keeping whichever of over 100 local disturbances lowered it, and r²SCAN+rVV10 relaxed it to zero stress. Plain r²SCAN then relaxed its atoms once more. Each site is a random hollow of a cell. The film only relaxes about the defect, and isn't melted or annealed with it, so an impurity that was there during growth may be bonded otherwise. The search can move the defect by a bond or more, and to another place at each charge. Our plane-wave PAW DFT code relaxed each charge at fixed volume and spin, first in r²SCAN (500 eV) from distorted starts and from the neighbouring charges' structures, and then in HSE06 (450 eV) from the best of those, at the k-point (¼, ¼, ¼), with Γ too for the band edges. Spin–orbit coupling and zero-point motion are left out. Charged cells have Kumagai and Oba's correction, and vertical levels that of Gake et al., both in our own code, with the film's dielectric constants from perturbation theory in r²SCAN, at Γ in one to three of its cells.", "known_error": "In our tests, mostly on vacancies, H and main-group guests in oxides and nitrides, a site's thermodynamic level in HSE06 moved by 0.05 eV in VASP at the same structures (root mean square), by 0.2 in a cell four times as large, and by 0.2 with 60% more starts, which moved a mean of six sites by 0.1. Most hardly moved, and a few by 1 eV or more. Those starts moved HSE06's vertical levels by 0.4 eV, and formation energies in both HSE06 and r²SCAN by 0.2, apart from two sites in Si₃N₄. Where we compared them, HSE06's gaps of such cells lay from about 1.5 eV under measured ones (SiO₂ and AlN) to about 1 over (Nb₂O₅), so whether a level near an edge is in a real film's gap isn't settled.", "check_against_measurements": "In HSE06, eleven vertical levels in amorphous oxides were 0.9 eV from measured absorption, photoemission and detrapping energies (root mean square), which misses our bar of 0.6, though an absorption also has the attraction that these leave out. The error in a change was 1.2 eV, against 2.1 for predicting none. HSE06's thermodynamic levels in two silicate glasses failed against redox potentials in melts: under 80% of pairs were in order, and changes were worse than predicting none. A melt compensates each charge and these cells don't, and the errors follow the defect's charge, by about 1 eV for each unit.", "definitions": "A level is the Fermi level at which two relaxed charges are equal in energy, whatever barrier lies between them. A vertical level keeps the atoms of its first charge, and has no attraction between electron and hole. Each method's edges are its own highest filled and lowest empty levels of the same cell with nothing added. They can be tail states, and they and the film's own traps can lie on the miscoordinated atoms that a fast quench leaves. U is the level at which a charge gains an electron less that at which it loses one. It is given only at sites where every carrier is on or beside the defect, so its mean needn't be the difference of the mean levels. A carrier counts as spread if under about half of it lies in a sphere of 15 atoms' volume. So small a cell can't hold a shallow, hydrogen-like state. A state with no unpaired electron is spin-restricted. Each method has its own state of each charge, which is the lowest that it found, except that one with a spread carrier has to be 0.7 eV lower to count, and one with a carrier trapped elsewhere 0.5 eV. Charges that weren't tried can be lower, as the film itself can trap further carriers. A bond is any contact within 0.45 Å of the covalent radii's sum that no third atom bridges at over 80°. Formation energies have the Fermi level at the method's own valence edge, and exchange atoms with Cl₂ molecules. They leave out what the glass itself gained, where undoing the defect shows a gain. An atom's spin or share is that in its Voronoi cell.", "charges_tried": ["+1", "0", "−1"], "site": "2 of 6", "place_angstrom": [0.95, 5.73, 10.67], "the_host_cells_atoms_by_number_of_bonds_in_r2scan": {"O": {"3": 4, "4": 47, "5": 11, "6": 1}, "Y": {"5": 3, "6": 27, "7": 12}}, "structure_before_relaxing_made_from_the_r2scan_host": {"lattice_angstrom": [[11.455, 0.092, 0.089], [0.092, 11.572, -0.126], [0.09, -0.124, 11.455]], "positions_angstrom": {"O1": [4.15, 7.59, 1.45], "O2": [3.32, 0.15, 6.39], "O3": [8.5, 4.75, 6.51], "O4": [3.83, 10.41, 1.2], "O5": [8.92, -0.12, 9.25], "O6": [6.04, 8.79, 7.03], "O7": [9.26, 0.54, 0.74], "O8": [3.21, 8.21, 4.24], "O9": [7.37, 13.41, 3.68], "O10": [1.26, 9.61, 11.35], "O11": [6.5, 11.57, 6.21], "O12": [5.16, 11.05, 3.72], "O13": [8.3, 5.73, 9.24], "O14": [3.01, 2.7, 5.67], "O15": [9.29, 10.28, 6.3], "O16": [1.17, 6.9, 1.52], "O17": [6.45, 7.54, 3.89], "O18": [9.6, 9.3, 11.13], "O19": [0.4, 8.62, 5.49], "O20": [8.01, 2.88, 9.54], "O21": [9.29, 7.41, 6.0], "O22": [3.98, 9.68, 9.86], "O23": [5.86, 2.96, 6.08], "O24": [5.26, 3.22, 8.71], "O25": [3.63, 4.9, 2.21], "O26": [6.92, 2.19, 1.05], "O27": [11.32, 3.53, 6.54], "O28": [2.97, 9.13, 7.36], "O29": [8.6, 8.38, 8.49], "O30": [8.04, 9.95, 3.77], "O31": [5.69, 5.8, 7.68], "O32": [11.65, 6.33, 7.05], "O33": [6.07, 7.44, 9.97], "O34": [3.59, 5.32, 4.93], "O35": [9.76, 6.69, 3.42], "O36": [2.46, 3.6, 8.33], "O37": [0.7, 0.8, 0.2], "O38": [7.3, 8.3, 1.05], "O39": [4.67, 4.47, 11.12], "O40": [4.44, 2.32, 3.11], "O41": [-0.59, 4.27, 9.55], "O42": [10.25, 3.59, 0.99], "O43": [6.17, 0.18, 9.04], "O44": [7.22, 5.12, 11.94], "O45": [0.8, 5.19, 4.1], "O46": [1.7, 10.59, 3.31], "O47": [2.89, 6.92, 9.91], "O48": [2.9, 0.8, 9.14], "O49": [0.15, 7.43, 9.55], "O50": [6.61, 10.89, 0.46], "O51": [6.46, 4.93, 3.2], "O52": [9.55, 3.8, 3.85], "O53": [9.9, 0.8, 3.59], "O54": [0.5, 0.48, 5.97], "O55": [8.9, 1.73, 6.65], "O56": [0.16, 10.06, 8.44], "O57": [1.88, 4.11, 11.0], "O58": [9.65, 6.49, 0.62], "O59": [10.59, 9.57, 2.28], "O60": [4.03, 1.57, 0.29], "O61": [0.95, 2.18, 3.07], "O62": [2.92, 6.2, 7.37], "O63": [-0.2, 1.56, 8.88], "Y64": [9.75, 3.48, 7.99], "Y65": [6.03, 9.42, 4.78], "Y66": [4.6, 6.49, 3.45], "Y67": [7.4, 3.78, 4.8], "Y68": [0.33, 2.67, 10.79], "Y69": [7.76, 6.56, 2.3], "Y70": [6.23, 4.97, 9.73], "Y71": [1.9, -1.37, 5.56], "Y72": [1.86, 8.81, 9.34], "Y73": [5.47, 3.79, 1.54], "Y74": [1.27, 5.49, 8.82], "Y75": [7.63, 10.21, 7.83], "Y76": [5.14, 0.53, 1.92], "Y77": [10.67, 8.26, 7.6], "Y78": [8.28, 7.58, 10.51], "Y79": [7.5, 0.82, 10.76], "Y80": [4.35, 10.89, 8.0], "Y81": [6.79, 1.95, 7.79], "Y82": [10.51, 11.75, 7.42], "Y83": [4.1, 4.32, 6.89], "Y84": [-0.35, 5.28, 2.22], "Y85": [9.95, 8.81, 4.38], "Y86": [8.99, 4.65, -0.48], "Y87": [1.83, 1.78, 7.3], "Y88": [1.93, 6.74, 5.53], "Y89": [11.24, 8.05, 11.92], "Y90": [11.06, 2.31, 4.8], "Y91": [4.47, 7.55, 8.27], "Y92": [2.95, 5.94, 0.39], "Y93": [11.67, 0.2, 2.39], "Y94": [2.51, 8.91, 2.22], "Y95": [10.78, 11.05, 10.46], "Y96": [3.64, 2.83, 10.08], "Y97": [8.29, 11.86, 4.87], "Y98": [7.64, 6.74, 7.28], "Y99": [2.63, 3.6, 3.69], "Y100": [5.28, 8.99, 0.15], "Y101": [8.83, 2.24, 2.2], "Y102": [10.34, 5.51, 5.44], "Y103": [4.73, 1.3, 5.06], "Y104": [2.81, -0.21, 11.18], "Y105": [8.48, 10.14, 1.53], "Cl106": [0.95, 5.73, 10.67]}}, "gap_in_hse06_ev": 5.22, "gap_in_r2scan_ev": 4.22, "levels": [{"charges": "+1/0", "above_valence_edge_in_hse06_ev": 2.03, "below_conduction_edge_in_hse06_ev": 3.19, "above_valence_edge_in_r2scan_ev": 1.06, "notes_on_hse06": ["Here a carrier lies mainly on the film's atoms beyond the defect's first neighbours at charge +1 and 0, in a trap that the film has anyway or that the defect made."]}, {"charges": "0/−1", "above_valence_edge_in_hse06_ev": 1.16, "below_conduction_edge_in_hse06_ev": 4.07, "above_valence_edge_in_r2scan_ev": 0.48, "notes_on_hse06": ["Here a carrier lies mainly on the film's atoms beyond the defect's first neighbours at charge 0, in a trap that the film has anyway or that the defect made."]}, {"charges": "+1/−1", "above_valence_edge_in_hse06_ev": 1.59, "below_conduction_edge_in_hse06_ev": 3.63, "above_valence_edge_in_r2scan_ev": 0.77, "notes_on_hse06": ["Here a carrier lies mainly on the film's atoms beyond the defect's first neighbours at charge +1, in a trap that the film has anyway or that the defect made."]}], "gained_by_the_glass_itself_in_hse06_ev": 0.82, "gained_by_the_glass_itself_in_r2scan_ev": 0.88, "states_in_hse06": [{"charge": "+1", "unpaired_electrons": 0, "carriers": "some trapped elsewhere in the film", "lowest_of_the_charges_tried_at_fermi_levels": "below 1.59 eV", "formation_energy_in_hse06_ev": -0.33, "formation_energy_in_r2scan_ev": 0.25, "correction_included_in_hse06_ev": 0.21, "bonds_of_the_added_Cl": "Y at 2.65, Y at 2.70, Y at 2.78, Y at 3.14, Y at 3.24 Å", "new_bonds_between_anions": ["O37–O57 at 1.45 Å"], "trapped_pairs": [{"what": "two holes, in a new bond", "mainly_on": [{"atom": "O37", "from_the_added_atom_angstrom": 4.2, "bonds": "O at 1.45, Y at 2.29, Y at 2.35, Y at 2.38, Y at 2.80 Å"}, {"atom": "O57", "from_the_added_atom_angstrom": 3.3, "bonds": "O at 1.45, Y at 2.33, Y at 2.36, Y at 2.41 Å"}]}], "unpaired_electrons_tried_in_either_method": [0, 2], "starts": {"HSE06": 2, "r²SCAN": 24}, "largest_force_ev_per_angstrom": 0.041, "relaxed_positions_of_atoms_that_moved_over_0.15_angstrom": {"O1": [5.02, 7.81, 1.82], "O3": [8.32, 4.87, 6.29], "O4": [4.24, 10.57, 1.1], "O5": [8.84, -0.14, 9.4], "O6": [5.82, 8.96, 7.33], "O7": [9.84, 0.37, 1.04], "O8": [3.73, 8.27, 4.58], "O9": [7.38, 13.2, 3.41], "O10": [1.25, 9.92, 11.14], "O12": [4.95, 10.93, 3.74], "O13": [8.29, 5.57, 9.23], "O14": [2.89, 2.77, 5.82], "O16": [2.2, 7.93, 1.52], "O17": [6.53, 7.38, 4.89], "O18": [10.06, 9.21, 11.24], "O20": [7.87, 2.8, 9.37], "O23": [5.8, 2.91, 5.9], "O24": [5.13, 3.25, 8.57], "O25": [3.88, 5.08, 2.21], "O26": [7.6, 2.64, 0.8], "O27": [11.04, 3.73, 6.65], "O28": [2.79, 9.04, 7.37], "O33": [5.34, 7.12, 10.34], "O36": [2.03, 3.43, 9.07], "O37": [1.09, 1.04, 0.47], "O38": [7.67, 8.28, 0.62], "O41": [-0.75, 4.21, 9.58], "O42": [10.35, 3.39, 0.95], "O44": [7.09, 5.15, 11.86], "O46": [1.87, 10.68, 3.56], "O47": [2.56, 6.95, 9.9], "O48": [3.07, 0.71, 9.21], "O49": [-0.14, 7.41, 9.43], "O50": [6.96, 11.02, 0.61], "O51": [6.62, 4.98, 3.16], "O53": [10.05, 0.75, 3.88], "O54": [0.47, 0.63, 6.23], "O55": [8.72, 1.8, 6.62], "O56": [0.09, 10.09, 8.27], "O57": [2.27, 1.87, 11.81], "O58": [9.63, 6.17, 0.71], "O59": [10.81, 9.54, 2.42], "O60": [5.08, 1.71, 0.18], "O61": [0.96, 2.24, 3.23], "O62": [2.85, 6.0, 7.41], "O63": [-0.06, 1.28, 9.14], "Y64": [9.35, 3.84, 8.0], "Y65": [5.74, 9.36, 5.08], "Y66": [4.91, 6.44, 3.67], "Y67": [7.44, 3.66, 4.66], "Y68": [0.47, 2.75, 10.63], "Y69": [7.81, 6.59, 1.98], "Y71": [1.64, -1.27, 5.83], "Y72": [1.68, 8.85, 9.28], "Y74": [1.09, 5.56, 8.78], "Y76": [5.47, 0.55, 2.11], "Y77": [10.59, 8.35, 7.46], "Y78": [9.16, 7.39, 10.35], "Y79": [7.26, 0.98, 10.73], "Y81": [6.66, 1.9, 7.67], "Y82": [10.33, 11.94, 7.53], "Y84": [-0.62, 4.95, 2.3], "Y86": [8.79, 4.28, -0.35], "Y87": [1.87, 1.73, 7.56], "Y89": [11.8, 8.24, 12.31], "Y90": [11.12, 2.37, 4.99], "Y91": [4.26, 7.49, 8.41], "Y92": [3.6, 6.51, 0.42], "Y93": [11.78, 0.21, 2.61], "Y94": [3.35, 9.34, 2.7], "Y96": [3.85, 2.65, 10.17], "Y98": [7.43, 6.86, 6.89], "Y99": [2.66, 3.74, 3.6], "Y100": [5.66, 9.07, 0.11], "Y101": [9.11, 2.07, 2.21], "Y103": [4.49, 1.26, 5.08], "Y104": [2.97, -0.3, 11.19], "Y105": [8.76, 10.07, 1.45], "Cl106": [1.33, 5.08, 11.88]}}, {"charge": "0", "unpaired_electrons": 1, "carriers": "some trapped elsewhere in the film", "formation_energy_in_hse06_ev": 1.71, "formation_energy_in_r2scan_ev": 1.31, "bonds_of_the_added_Cl": "Y at 2.64, Y at 2.67, Y at 2.77, Y at 3.13, Y at 3.32 Å", "atoms_with_most_spin": [{"atom": "O57", "spin": 0.65, "from_the_added_atom_angstrom": 3.3, "bonds": "Y at 2.29, Y at 2.29, Y at 2.31 Å"}, {"atom": "O37", "spin": 0.32, "from_the_added_atom_angstrom": 4.4, "bonds": "Y at 2.24, Y at 2.33, Y at 2.33, Y at 2.33 Å"}], "other_minima": [{"uncorrected_energy_over_this_in_hse06_ev": 0.14, "unpaired_electrons": 1}, {"uncorrected_energy_over_this_in_hse06_ev": 0.39, "unpaired_electrons": 1}], "unpaired_electrons_tried_in_either_method": [1], "starts": {"HSE06": 3, "r²SCAN": 24}, "largest_force_ev_per_angstrom": 0.038, "relaxed_positions_of_atoms_that_moved_over_0.15_angstrom": {"O1": [4.91, 7.85, 1.8], "O2": [3.27, 0.11, 6.54], "O3": [8.35, 4.9, 6.29], "O4": [4.01, 10.63, 1.09], "O6": [5.81, 8.98, 7.33], "O8": [3.72, 8.25, 4.58], "O9": [7.39, 13.26, 3.4], "O10": [1.18, 9.77, 11.06], "O12": [4.93, 10.93, 3.74], "O13": [8.33, 5.57, 9.23], "O14": [2.94, 2.76, 5.86], "O16": [2.09, 7.89, 1.55], "O17": [6.52, 7.41, 4.87], "O18": [9.98, 9.24, 11.24], "O20": [7.96, 2.78, 9.37], "O23": [5.84, 2.9, 5.93], "O25": [3.89, 5.09, 2.21], "O26": [7.64, 2.8, 0.79], "O27": [11.08, 3.77, 6.64], "O28": [2.81, 8.99, 7.35], "O29": [8.47, 8.31, 8.41], "O33": [5.32, 7.13, 10.33], "O36": [2.09, 3.42, 9.07], "O37": [0.61, 0.78, 0.45], "O38": [7.58, 8.29, 0.62], "O41": [-0.69, 4.14, 9.59], "O42": [10.39, 3.42, 0.98], "O44": [7.13, 5.23, 11.84], "O46": [1.88, 10.69, 3.63], "O47": [2.55, 6.9, 9.89], "O48": [3.08, 0.71, 9.23], "O49": [-0.2, 7.39, 9.42], "O50": [6.75, 10.96, 0.6], "O51": [6.65, 5.02, 3.16], "O53": [10.03, 0.77, 3.79], "O54": [0.48, 0.66, 6.2], "O55": [8.78, 1.83, 6.56], "O56": [0.13, 10.08, 8.19], "O57": [2.45, 1.91, 11.79], "O58": [9.69, 6.24, 0.7], "O59": [10.77, 9.67, 2.37], "O60": [5.22, 1.84, 0.22], "O61": [0.98, 2.27, 3.32], "O62": [2.85, 5.97, 7.41], "O63": [0.0, 1.25, 9.11], "Y64": [9.39, 3.86, 8.01], "Y65": [5.71, 9.38, 5.08], "Y66": [4.91, 6.45, 3.65], "Y67": [7.45, 3.68, 4.66], "Y68": [0.55, 2.64, 10.71], "Y69": [7.84, 6.62, 1.97], "Y70": [6.19, 5.14, 9.73], "Y71": [1.64, -1.27, 5.91], "Y72": [1.64, 8.77, 9.24], "Y73": [5.63, 3.83, 1.42], "Y74": [1.08, 5.5, 8.79], "Y76": [5.29, 0.56, 2.06], "Y77": [10.57, 8.35, 7.44], "Y78": [9.1, 7.43, 10.33], "Y79": [7.41, 0.97, 10.83], "Y80": [4.39, 10.75, 8.08], "Y82": [10.36, 11.93, 7.52], "Y84": [-0.57, 4.98, 2.31], "Y86": [8.86, 4.32, -0.36], "Y87": [1.88, 1.73, 7.59], "Y89": [11.69, 8.23, 12.32], "Y90": [11.06, 2.39, 5.02], "Y91": [4.25, 7.48, 8.41], "Y92": [3.57, 6.5, 0.42], "Y93": [11.87, 0.28, 2.69], "Y94": [3.27, 9.31, 2.7], "Y96": [3.92, 2.63, 10.19], "Y98": [7.43, 6.88, 6.85], "Y99": [2.69, 3.74, 3.63], "Y100": [5.53, 9.11, 0.09], "Y101": [9.09, 2.1, 2.17], "Y103": [4.52, 1.26, 5.12], "Y105": [8.62, 10.1, 1.42], "Cl106": [1.35, 5.03, 11.87]}}, {"charge": "−1", "unpaired_electrons": 0, "lowest_of_the_charges_tried_at_fermi_levels": "above 1.59 eV", "formation_energy_in_hse06_ev": 2.86, "formation_energy_in_r2scan_ev": 1.8, "correction_included_in_hse06_ev": -0.07, "bonds_of_the_added_Cl": "Y at 2.59, Y at 2.68, Y at 2.76, Y at 3.27 Å", "other_minima": [{"uncorrected_energy_over_this_in_hse06_ev": 0.08, "unpaired_electrons": 0}], "unpaired_electrons_tried_in_either_method": [0], "starts": {"HSE06": 2, "r²SCAN": 14}, "largest_force_ev_per_angstrom": 0.014, "relaxed_positions_of_atoms_that_moved_over_0.15_angstrom": {"O1": [4.23, 7.84, 1.63], "O3": [8.41, 4.96, 6.34], "O4": [3.35, 10.39, 0.96], "O5": [8.76, -0.05, 9.19], "O6": [5.71, 9.0, 7.03], "O7": [8.76, 0.22, 0.68], "O8": [3.64, 8.4, 4.35], "O9": [7.63, 13.46, 3.44], "O10": [0.8, 9.44, 10.93], "O11": [6.52, 11.6, 6.01], "O12": [4.99, 11.18, 3.54], "O13": [8.5, 5.62, 9.26], "O14": [3.01, 2.79, 5.82], "O15": [9.23, 10.4, 6.22], "O16": [1.47, 7.35, 1.44], "O17": [6.66, 7.54, 4.54], "O18": [9.32, 8.87, 10.97], "O19": [0.68, 8.62, 4.74], "O20": [7.7, 2.91, 9.26], "O21": [9.38, 7.54, 6.21], "O22": [3.61, 9.43, 9.71], "O23": [5.97, 2.95, 5.88], "O24": [5.03, 3.08, 8.52], "O25": [4.03, 5.1, 2.18], "O26": [7.77, 2.85, 0.67], "O27": [11.21, 3.81, 6.81], "O28": [2.67, 8.84, 7.18], "O29": [7.93, 8.23, 8.46], "O30": [7.85, 10.06, 3.75], "O32": [11.77, 6.68, 7.21], "O33": [5.55, 7.31, 10.19], "O34": [3.86, 5.52, 4.92], "O35": [9.82, 6.54, 3.75], "O36": [1.99, 3.2, 9.16], "O37": [0.03, 0.53, 0.44], "O38": [7.0, 8.19, 1.14], "O40": [4.26, 2.35, 3.1], "O41": [-0.75, 3.77, 9.61], "O42": [10.49, 3.3, 1.07], "O43": [6.06, 0.06, 8.93], "O44": [7.21, 5.36, 11.66], "O45": [1.01, 5.42, 4.29], "O46": [1.91, 10.93, 3.37], "O47": [2.66, 6.7, 9.82], "O48": [3.12, 0.63, 9.2], "O49": [-0.04, 6.91, 9.78], "O50": [6.21, 10.93, 0.51], "O51": [6.77, 5.09, 3.09], "O52": [9.78, 3.79, 3.99], "O53": [10.31, 0.82, 3.68], "O54": [0.58, 0.55, 6.22], "O56": [-0.35, 9.59, 8.36], "O57": [2.6, 1.36, 12.01], "O58": [9.79, 6.05, 1.05], "O59": [9.8, 8.76, 2.25], "O60": [5.3, 1.99, 0.23], "O61": [0.96, 2.78, 3.35], "O62": [2.9, 5.83, 7.41], "O63": [0.27, 0.74, 9.17], "Y64": [9.35, 3.77, 7.99], "Y65": [5.79, 9.62, 4.77], "Y66": [4.93, 6.64, 3.45], "Y67": [7.62, 3.78, 4.62], "Y68": [0.43, 2.32, 10.69], "Y69": [8.14, 6.71, 2.37], "Y70": [6.29, 4.73, 9.55], "Y72": [1.49, 8.47, 9.11], "Y73": [5.82, 3.92, 1.34], "Y74": [1.14, 5.25, 8.74], "Y76": [4.46, 0.6, 1.74], "Y77": [10.08, 7.78, 8.29], "Y78": [7.74, 7.33, 10.55], "Y79": [7.21, 0.91, 10.86], "Y80": [4.32, 10.63, 8.0], "Y81": [6.66, 1.81, 7.66], "Y82": [10.48, 11.64, 7.54], "Y83": [4.32, 4.32, 6.75], "Y84": [-0.35, 4.84, 2.53], "Y86": [9.04, 4.43, -0.25], "Y87": [2.01, 1.63, 7.56], "Y88": [2.11, 6.96, 5.63], "Y89": [11.12, 7.77, 12.0], "Y90": [11.08, 2.39, 5.13], "Y91": [4.28, 7.38, 8.39], "Y92": [3.34, 6.29, 0.37], "Y93": [12.37, 0.98, 2.45], "Y94": [2.5, 8.95, 2.49], "Y95": [10.41, 10.76, 10.54], "Y96": [3.8, 2.53, 10.33], "Y97": [8.4, 11.89, 4.76], "Y98": [7.32, 6.95, 6.61], "Y99": [2.82, 3.95, 3.72], "Y100": [5.01, 9.16, 0.11], "Y101": [9.16, 1.9, 2.04], "Y102": [10.52, 5.69, 5.63], "Y104": [2.17, -0.48, 10.9], "Y105": [8.11, 9.98, 1.55], "Cl106": [1.63, 4.31, 12.02]}}]}